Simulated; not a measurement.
{"formula": "CaVCl4", "space_group": "C2/m", "property": "magnetic ground state among collinear orders", "method": {"name": "r²SCAN+U+rVV10 (U = 1 eV on V)", "program": "dft", "known_error": "On oxides and halides with a U in our tests, it told rightly whether a magnet has a net moment or is an antiferromagnet in 158 of 184, missed measured ordered moments by 0.3 μB on average, and gave an order to 10 of 11 that really have none. Its competing phases and elements may have used any of our builds. Put on one zero, their energies agreed within 0.13 meV per atom in nine of ten, but about one magnetic run in fifty ended in another state."}, "notes": ["The moments are spins alone, and a site's is that within a sphere whose radius is about 0.4 of its atom's shortest bond.", "In our tests on five chlorides and bromides, the gap in r²SCAN with a U was up to 1.5 eV too narrow."], "caution": "Some of these results are doubtful; see the notes after them.", "values": {"magnetic_order": "ferromagnetic", "kind_of_order_is_decided_in_this_method": false, "net_moment_μB_per_formula_unit": 3.0, "magnetisation_T": 0.24, "site_moments_μB": {"V": 2.51}, "list_of_orders": [{"order": "spins opposed in none of the V–V pairs at 3.83 Å, all at 6.64 Å and half at 6.94 Å", "energy_meV_per_magnetic_atom": -0.3}, {"order": "spins opposed in none of the V–V pairs at 3.83 Å, half at 6.64 Å and 1/4 at 6.94 Å", "energy_meV_per_magnetic_atom": -0.1}, {"order": "parallel spins", "energy_meV_per_magnetic_atom": 0}, {"order": "spins opposed in none of the V–V pairs at 3.83 Å, none at 6.64 Å and all at 6.94 Å", "energy_meV_per_magnetic_atom": 0.2}, {"order": "spins opposed in all of the V–V pairs at 3.83 Å, none at 6.64 Å and half at 6.94 Å", "energy_meV_per_magnetic_atom": 3.5}]}, "structure": {"cell": {"a": 13.333, "b": 3.827, "c": 6.638, "beta": 119.73}, "sites": [["Ca", "2a", 0, 0, 0], ["V", "2d", 0, 0.5, 0.5], ["Cl", "4i", 0.119, 0, 0.4745], ["Cl", "4i", 0.3777, 0, 0.068]], "relaxed_in": "r²SCAN+U+rVV10 (U = 1 eV on V)", "starting_structure": "a calculated one from the Alexandria database"}, "ground_state": {"method": "r²SCAN+U+rVV10", "program": "dft", "energy_above_hull_meV_per_atom": 41}, "notes_on_the_results": {"notes": ["By their coarse meshes of k-points, the list's energies can be several meV off.", "The magnetic order is undecided, since the lowest states are too close to rank with confidence. One of them has opposed spins and no net moment, and the values are for another.", "No state is clearly lower than this one, of those found from 15 collinear starts. The list's distances and energies, per V, are from rougher runs with fewer k-points, on the structure relaxed from parallel spins. With the full k-points, and relaxed only where that promised a gain, the best other state lies 0.3 meV per V lower. That is so slight that parallel spins are shown by convention. The gap depends on the order: in r²SCAN+U+rVV10 and on the same k-points, another state, with opposed spins and no net moment, has a gap that is 0.15 eV wider. In the rougher runs, an opposed order at +1.6 meV per V has a gap in r²SCAN+U+rVV10 that is 0.25 eV wider than parallel spins'. The list leaves out further states, from +1.6 up."]}}